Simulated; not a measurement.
{"formula": "Cs3BaMn2F9", "space_group": "P-3m1", "property": "effective masses", "method": {"name": "r²SCAN+U without spin–orbit coupling or phonons, as the bare bands' conductivity masses, averaged over each edge's carriers at 300 K", "program": "The DFT code and BoltzTraP2 26.3.1"}, "notes": ["A carrier's mass is the harmonic mean over directions.", "The distance to the next band is the least at one k-point, among the states within 0.1 eV of the edge.", "The moments are held in their order, which a real crystal may have lost at 300 K. Another order, even of nearly the same energy, can halve or double a heavy mass.", "Values are capped at 50 mₑ. A heavier mass is only rough, and the interpolation's noise can make it far too light.", "These masses can depend strongly on the U, and with the same U two codes differed by a quarter in one of our tests. Real carriers in such a crystal may hop as small polarons, which are left out.", "The remaining notes are on the crystal's structure and ground state.", "In our tests on five chlorides and bromides, the gap in r²SCAN with a U was up to 1.5 eV too narrow. We have tested no fluoride, whose gap may be several eV too narrow.", "r²SCAN+U can choose the wrong magnetic order, or give one to a crystal that really has none."], "caution": "Some of these results are doubtful; see the notes after them.", "structure": {"cell": {"a": 6.388, "c": 7.986}, "sites": [["Cs", "1a", 0, 0, 0], ["Cs", "2d", "1/3", "2/3", 0.3169], ["Ba", "1b", 0, 0, 0.5], ["Mn", "2d", "1/3", "2/3", 0.8519], ["F", "3e", 0.5, 0, 0], ["F", "6i", 0.1807, 0.8193, 0.6946]], "relaxed_in": "r²SCAN+U (U = 1.7 eV on Mn)", "starting_structure": "a calculated one from the Alexandria database"}, "values": {"electron_mass_mₑ": 0.47, "electron_masses_by_direction_mₑ": {"in the ab plane": 0.47, "along c": 0.48}, "electron_density_of_states_mass_mₑ": 0.46, "effective_density_of_conduction_states_at_300_K_per_cm3": 7.9e+18, "conduction_bottom_at": "Γ", "distance_to_the_next_conduction_band_of_its_spin_eV": 0.98, "hole_mass_mₑ": "over 50", "hole_masses_by_direction_mₑ": {"in the ab plane": 38, "along c": "over 50"}, "hole_density_of_states_mass_mₑ": 26, "effective_density_of_valence_states_at_300_K_per_cm3": 3.4e+21, "valence_top_at": "H", "distance_to_the_next_valence_band_of_its_spin_eV": 0.0}, "ground_state": {"method": "r²SCAN+U", "program": "dft", "energy_above_hull_meV_per_atom": 33, "magnetic_order": "antiferromagnetic"}, "notes_on_the_results": {"notes": ["Holes, whose edge lies at H: 38.4 mₑ in the ab plane and 220 along c, with a harmonic mean of 53. Their density-of-states mass, with all bands and valleys, is 26.5 mₑ. At the edge's own wavevector, the next band of its spin lies 0.07 eV lower. Among the states within 0.1 eV of the edge, that vertical distance falls to zero.", "The remaining notes are on the crystal's structure and ground state.", "In rougher runs, whose k-points may differ, another magnetic order lies only 2.8 meV per Mn above the one that is given, and has a gap in r²SCAN+U that is about 0.4 eV narrower."], "on_the_method": {"known_error": "We have no test on magnets or on bands as narrow as its holes', whose masses depend strongly on the functional and the U, and whose real carriers often hop as small polarons."}}, "run_times": {"this_property": ["r²SCAN+U single point with band energies, 5 runs (15 atoms, 144 k-points, spin-polarised): from 23 s (bands at 41 k-points) to 1.9 min (bands at 320 k-points) on 16 vCPUs (Intel Xeon), summing to 5.3 min.", "BoltzTraP2, band interpolation and Boltzmann transport (15 atoms, 6 bands, 96 irreducible k-points): 4 s on 4 vCPUs (Intel Xeon).", "Together these used 85 vCPU-minutes."]}}